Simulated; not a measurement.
{"material": "amorphous C₅₃Si₃₈H₉ at 2.538 g/cm³", "nominal_atomic_percent": {"C": 53.0, "H": 9.0, "Si": 38.0}, "how_its_cells_were_made": "Learned potentials (NEPs) cooled 6 melts of about 109 atoms (starting temperature 3800 to 4000 K) at 8.8 to 530 K/ps, at the stated density. Of several coolings of each, the amorphous one of lowest energy was annealed by the learned potential PET-MAD. The amorphous ones were 6 from the NEP fitted to PBEsol. VASP, in r²SCAN+rVV10 without spin, then relaxed each glass's atoms at 0 K. Springs hindered gas molecules from forming while it was hot. The density is an input. So fast a quench leaves far more dangling bonds than a real film has, and the composition may really crystallise or unmix.", "cell": "Number 2 of 6. One cell's values scatter about the glass's.", "atoms_in_the_cell": {"C": 57, "H": 10, "Si": 41}, "structure": {"method": "A learned potential's quench, last relaxed in r²SCAN+rVV10 by our DFT code.", "cubic_cell_side_angstrom": 10.65, "positions_angstrom": {"C": [[7.53, 8.86, 6.79], [6.29, 2.46, 8.68], [10.26, 3.39, 6.87], [1.17, 0.77, 6.41], [8.96, 0.72, 6.85], [8.49, 7.2, 4.79], [5.95, 1.0, 8.1], [6.48, 7.82, 1.25], [0.79, 7.76, 10.54], [3.51, 0.25, 9.96], [0.37, 10.33, 9.16], [8.26, 4.02, 4.61], [10.54, 8.43, 7.28], [1.45, 5.16, 1.13], [9.67, 0.34, 1.1], [6.96, 5.72, 9.82], [1.9, 2.7, 8.94], [1.47, 2.26, 10.25], [5.52, 8.41, 8.91], [0.8, 0.64, 4.9], [4.57, 6.52, 3.66], [2.04, 8.3, 0.07], [3.34, 7.53, 0.5], [0.25, 7.77, 2.76], [7.14, 3.29, 7.61], [2.0, 5.67, 8.73], [0.93, 5.88, 8.09], [4.64, 5.12, 1.31], [1.64, 0.56, 2.13], [10.31, 1.59, 4.32], [8.69, 5.89, 7.3], [2.76, 8.49, 8.15], [9.8, 8.6, 2.15], [9.21, 2.4, 9.51], [1.37, 8.78, 2.95], [7.57, 2.64, 4.67], [2.49, 9.01, 3.73], [9.67, 3.99, 9.74], [5.88, 1.05, 6.59], [8.51, 8.51, 10.22], [5.14, 8.78, 5.41], [3.25, 5.5, 9.22], [3.94, 1.07, 4.5], [5.11, 3.33, 9.12], [10.31, 9.81, 1.72], [10.56, 3.19, 1.91], [9.17, 6.03, 1.56], [7.24, 10.46, 4.26], [0.98, 9.93, 2.15], [5.06, 3.95, 4.95], [2.78, 6.63, 5.78], [2.71, 3.93, 3.68], [2.66, 3.55, 6.49], [7.16, 3.49, 0.76], [6.11, 6.17, 6.65], [0.33, 5.05, 4.31], [6.69, 0.42, 0.01]], "H": [[3.42, 1.05, 9.2], [8.24, 4.38, 3.57], [2.19, 0.38, 6.57], [7.04, 3.17, 1.79], [0.37, 10.28, 4.77], [6.24, 8.89, 1.37], [7.04, 2.43, 3.73], [7.16, 10.58, 3.17], [3.72, 2.19, 1.38], [3.41, 8.97, 7.41]], "Si": [[2.48, 0.28, 3.85], [2.71, 1.33, 0.72], [5.32, 0.05, 5.15], [3.91, 7.56, 9.32], [5.73, 4.4, 10.6], [4.32, 4.7, 3.17], [10.24, 8.63, 9.38], [1.6, 7.43, 7.15], [10.58, 10.4, 7.33], [3.57, 2.82, 4.95], [6.29, 2.81, 5.96], [1.25, 2.53, 7.17], [8.37, 4.83, 0.28], [8.57, 1.05, 4.95], [1.14, 4.23, 2.76], [7.19, 8.72, 4.92], [8.39, 7.68, 1.34], [10.51, 1.15, 10.17], [3.46, 3.68, 8.36], [7.8, 5.65, 5.63], [0.47, 3.76, 0.31], [8.9, 2.41, 7.65], [4.77, 5.71, 5.5], [2.06, 4.98, 5.19], [2.17, 9.7, 9.46], [9.86, 6.46, 3.66], [3.07, 5.67, 0.49], [8.17, 10.23, 0.25], [8.97, 7.66, 6.68], [7.09, 5.2, 8.02], [5.91, 8.04, 7.04], [10.04, 3.54, 5.0], [5.35, 10.47, 9.49], [10.04, 4.86, 8.0], [3.65, 7.84, 4.62], [10.5, 1.54, 2.42], [7.38, 2.1, 10.21], [6.82, 7.59, 10.0], [0.29, 6.57, 1.19], [4.94, 6.93, 1.86], [7.37, 10.64, 7.27]]}}, "density": {"method": "It's an input.", "g_per_cm3": 2.54}, "pressure": {"method": "The static pressure at that density, in r²SCAN+rVV10 by our DFT code.", "known_error": "It was within 1.5 GPa of VASP's in 19 films. It depends on the quench, and isn't a prediction of a deposited film's stress.", "gpa": -5.2}, "thermal_conductivity": {"method": "Calculated by the harmonic theory of Allen and Feldman, in r²SCAN+rVV10 without spin, by our plane-wave PAW DFT code. That relaxed the cell's atoms again at its volume, to 0.003 eV/Å, and found its force constants by perturbation theory, at 500 eV and the k-point (¼, ¼, ¼). They were interpolated to 4×4×4 wavevectors. The long-ranged forces of the Born charges are left out in this cell, where the filled and empty levels at that k-point, which may be a defect's, lie within 0.5 eV, and the levels there are smeared by 0.05 eV. A mode's diffusivity sums its couplings to the others by the heat flux, and we gave that sum's delta function a Gaussian's standard deviation of 1.8 meV, which is four spacings of the lower half of the modes. The modes have Bose–Einstein statistics, and the structure is frozen at every temperature. Anharmonicity, the long free paths of sound waves, any electrons' heat and a film's interfaces are left out.", "known_error": "It failed its check, and can read far too low. For 17 films of silicon nitride, silicon and carbon at room temperature, it gave a median 0.7 of the measured value, and 0.4 to 1.0 for eight in ten. It told them apart no better than one constant does. Hydrogenated silicon came out at a third of the measured value, and a bulk diamond-like carbon at under a tenth. Three carbon films read 0.8 to 1.5 at room temperature, and 0.4 to 0.9 at 100 K.", "cautions": ["Some of these results are doubtful; see the notes after them."], "at_300_k_w_per_m_k": 1.14, "along_x_y_and_z_at_300_k_w_per_m_k": [1.19, 1.32, 0.917], "by_temperature_w_per_m_k": {"100 K": 0.471, "150 K": 0.737, "200 K": 0.924, "250 K": 1.05, "300 K": 1.14, "400 K": 1.25, "500 K": 1.31, "600 K": 1.35}, "notes_on_the_results": {"cautions": ["In this cell, halving or doubling the Gaussian changes the value at 300 K by 11%.", "In this cell, halving or doubling the Gaussian changes the value at 100 K by 23%."]}}, "run_times": ["r²SCAN+rVV10 relaxation, perturbation theory and Allen–Feldman sums in our DFT code (108 atoms): 515 s on 16 vCPUs (AMD EPYC)."]}